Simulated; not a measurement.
{"material": "amorphous SiO₂/largely crystalline HfO₂ with an oxide layer of 75% Ga and 25% Y", "family": "dipole layers between amorphous silica and largely crystalline hafnia", "design": {"dopant": "Ga", "codopant": "Y", "share": 25}, "added_cations_1e14_per_cm2": {"Ga": 5.44, "Y": 1.81}, "method": "Learned potentials made this structure. NEP89 quenched the two films, and PET-MAD relaxed them, and then, with every mass set to 25 u, melted the middle of the stack at 5000 K, held it at 3200 K for 4.5 ps, cooled it to 1400 K in 9 ps and then to 100 K, and relaxed it. r²SCAN at 500 eV (PAW, Γ point, dipole correction) then relaxed it for up to 12 steps, towards 0.12 eV/Å. Atoms tagged 0 stayed where the potentials put them, and those tagged 2 moved as one body. The undoped stacks' and crystalline oxides' values were calculated beforehand in the DFT code, with the same PAW files. A threshold shift is the vacuum step of a blank, which is the same stack with a layer of HfO₂, less this stack's.", "check_against_measurements": "This method missed its check: for six elements, differences between mean shifts were 0.32 V off, where 0.25 was allowed and predicting no change gives 0.44. That supports a large change's direction, and not its size. The other quantities are unchecked. No measured shift was compared for Ga. Measured with Y alone, in other stacks: −0.14 V for 0.1 nm of its oxide, and −0.22 V for 0.7 nm (Zheng et al., IEEE Transactions on Electron Devices, 2022).", "limits": "There is no silicon channel, gate metal or fixed charge, and the layer was put at the interface by hand. The potentials have no explicit long-range electrostatics. PET-MAD's energies favour large dipoles more than r²SCAN's do, so it probably exaggerates differences between layers. The slab's free faces can set its gap. The melt's height is fixed by an assumed volume for each oxide, which the added thickness mostly repeats.", "note": "This is one small glass. Its step scatters from glass to glass by 0.6 to 1.2 V, depending on the layer, so only the mean of many is a prediction. A state's shares are as the DFT code divides it among the atoms, and another division would give other shares.", "zero_of_the_shifts": "The blank only adds HfO₂ to HfO₂, which should shift nothing, yet its vacuum step lies 0.26 ± 0.05 V from that of the stack with no layer, for an unknown cause. So the zero of these shifts is unsure by about that much, and those from the blank were mostly more negative than the measured ones. This layer's mean shift is negative from the blank and positive from the stack with no layer, so the calculation doesn't show which way it moves a threshold.", "threshold_shift_of_all_cells_V": {"mean": -0.03, "standard_error": 0.063, "cells": 128, "mean_from_the_stack_with_no_layer": 0.234}, "r2SCAN": {"vacuum_step_hafnia_less_silica_eV": -1.33, "slab_gap_eV": 4.288, "highest_filled_state_shares": {"Si": 0.0, "O": 0.95, "Hf": 0.02, "Ga": 0.02, "Y": 0.01}, "lowest_empty_state_shares": {"Si": 0.04, "O": 0.57, "Hf": 0.11, "Ga": 0.25, "Y": 0.03}, "threshold_shift_V": -0.536, "largest_force_left_eV_per_angstrom": 0.08, "dopants": {"Ga": {"effective_coordination_number": 3.88, "oxygen_bond_angstrom": 1.859, "share_of_its_oxygens_on_Si": 0.43, "share_of_its_oxygens_on_Hf": 0.52}, "Y": {"effective_coordination_number": 5.51, "oxygen_bond_angstrom": 2.271, "share_of_its_oxygens_on_Si": 0.42, "share_of_its_oxygens_on_Hf": 0.58}}, "Si_O_Si_bridges": 42, "oxygens_on_one_Si": 12, "O_O_bonds": 0}, "structure_from_the_learned_potentials": {"cell_angstrom": [10.5, 10.5, 29.0], "elements": "Si O O O O Si O Si O O O O O O O O Si O O O O Si Si O Si Si Si Si O O O O O O O O O Si O O O Si Si O O O Si O Si Si Si Si O O Si O O O O O O O Si Si O O Si Si O Si O O O O O O O Hf O O O O O O Hf Hf Hf Hf Hf Hf Hf O O Hf Hf Hf Hf Hf Hf Hf Hf Hf Hf O O O O O Hf O O O Hf O O Hf O O O O O O O O O O O O O Hf O O Hf O O O O O Hf O O O O O O O Ga O O O O O Ga Ga O Ga Y O Ga Ga Y O O O", "tags": "00000110011001011111111110001000100000011011111001110100100101001111111022111212111212111222212111111221221221112122111222122212221122221112211211111111111111111111", "positions_angstrom": [[9.438, 1.567, 7.487], [3.667, 6.087, 7.646], [10.252, 8.343, 5.866], [7.912, 2.169, 7.639], [0.241, 3.894, 8.768], [0.754, 7.892, 12.277], [8.828, 6.365, 13.296], [0.986, 3.529, 7.394], [6.335, 0.138, 7.401], [0.593, 5.488, 15.521], [5.645, 1.949, 11.921], [3.45, 8.221, 9.169], [4.907, 9.695, 5.509], [1.59, 2.301, 10.573], [9.073, 8.654, 8.365], [10.363, 2.87, 12.451], [1.707, 6.4, 14.825], [6.983, 10.378, 11.007], [0.812, 4.886, 10.933], [3.955, 10.389, 11.932], [2.168, 8.499, 11.766], [6.147, 7.12, 10.929], [4.844, 0.88, 12.859], [1.246, 6.67, 13.269], [10.046, 4.932, 9.897], [6.342, 1.71, 7.756], [2.511, 9.424, 8.579], [1.383, 8.343, 6.07], [10.291, 8.622, 13.494], [2.467, 2.821, 7.517], [5.47, 8.047, 7.45], [5.261, 2.635, 6.94], [6.596, 5.936, 11.931], [9.355, 0.16, 6.706], [1.267, 4.969, 6.72], [10.402, 2.577, 6.631], [9.43, 6.233, 9.106], [3.481, 10.419, 5.921], [10.253, 1.352, 8.881], [1.784, 10.321, 9.673], [5.425, 6.528, 9.598], [2.72, 5.62, 6.4], [8.984, 7.73, 14.132], [8.816, 4.8, 11.028], [6.06, 1.852, 9.353], [5.0, 8.012, 11.693], [1.178, 3.46, 11.647], [7.583, 8.795, 6.121], [6.082, 9.27, 6.586], [6.722, 1.472, 10.773], [3.697, 8.828, 12.329], [9.082, 7.702, 9.724], [2.229, 6.995, 5.636], [10.314, 0.534, 11.305], [9.071, 9.065, 6.777], [2.196, 9.582, 5.351], [1.844, 2.837, 15.618], [1.453, 8.596, 7.676], [3.56, 4.339, 5.733], [7.6, 7.777, 10.442], [3.37, 10.364, 7.561], [10.23, 7.862, 10.962], [4.518, 7.212, 8.458], [3.714, 2.834, 6.42], [7.647, 4.011, 13.339], [1.957, 7.726, 15.844], [9.355, 1.638, 12.07], [8.002, 5.242, 12.379], [3.832, 3.158, 17.901], [0.765, 0.993, 10.076], [2.386, 3.751, 12.635], [3.457, 1.497, 5.49], [0.29, 9.834, 21.623], [3.795, 2.06, 21.831], [7.714, 8.712, 13.94], [8.697, 0.823, 13.291], [4.058, 0.657, 17.902], [7.293, 0.588, 23.211], [5.46, 3.413, 20.005], [7.289, 9.834, 21.624], [2.095, 3.384, 20.049], [2.081, 5.914, 19.78], [0.052, 6.154, 18.308], [5.541, 6.995, 23.642], [7.181, 4.635, 19.479], [3.793, 0.586, 23.21], [5.517, 2.023, 18.461], [7.354, 10.07, 19.492], [1.948, 7.256, 18.301], [2.042, 8.425, 22.107], [9.042, 3.178, 22.127], [9.04, 4.552, 23.596], [2.043, 1.738, 23.647], [9.1, 7.542, 17.936], [5.542, 8.425, 22.107], [0.2, 10.035, 19.559], [2.358, 1.757, 17.441], [3.234, 3.401, 14.327], [5.699, 7.512, 18.004], [3.692, 4.663, 19.411], [3.843, 9.874, 19.49], [7.291, 5.844, 23.221], [3.791, 5.845, 23.221], [5.36, 5.861, 19.274], [9.041, 6.994, 23.642], [5.54, 9.799, 23.574], [5.135, 9.066, 16.336], [2.039, 4.552, 23.596], [5.543, 3.177, 22.128], [5.603, 8.682, 19.888], [7.126, 3.28, 18.02], [0.733, 3.247, 17.854], [0.291, 5.844, 23.22], [3.716, 8.275, 18.208], [3.79, 4.585, 21.642], [0.292, 0.588, 23.21], [9.06, 8.527, 19.84], [5.084, 3.993, 15.135], [7.377, 8.743, 17.784], [0.291, 4.586, 21.64], [5.541, 4.553, 23.595], [7.292, 4.586, 21.641], [0.354, 8.798, 17.856], [0.292, 2.063, 21.831], [9.044, 9.797, 23.575], [2.04, 6.994, 23.64], [9.078, 0.626, 19.574], [3.792, 7.308, 21.825], [0.291, 7.308, 21.823], [9.042, 8.424, 22.107], [9.062, 3.871, 19.955], [5.569, 0.675, 19.936], [2.044, 3.177, 22.127], [9.043, 1.737, 23.649], [7.291, 7.308, 21.824], [7.294, 2.062, 21.832], [8.984, 3.411, 15.952], [6.801, 1.863, 15.641], [0.448, 4.472, 19.491], [5.545, 1.737, 23.649], [2.043, 9.799, 23.575], [1.983, 8.683, 19.966], [7.733, 6.262, 18.494], [3.787, 9.833, 21.622], [5.929, 0.013, 13.708], [3.225, 5.71, 17.566], [7.448, 10.074, 12.727], [1.761, 0.663, 19.022], [7.009, 0.748, 17.842], [2.225, 0.047, 16.101], [9.246, 0.445, 16.397], [3.94, 1.639, 13.933], [6.887, 3.443, 14.828], [8.264, 1.997, 16.905], [8.185, 2.16, 11.038], [0.234, 3.836, 16.141], [0.261, 9.652, 15.734], [9.263, 7.782, 15.754], [4.396, 5.466, 16.113], [3.458, 9.166, 15.66], [6.901, 10.12, 15.791], [3.593, 8.661, 13.913], [5.847, 6.416, 16.398], [3.112, 5.551, 14.744]]}, "structure_after_r2SCAN": {"cell_angstrom": [10.5, 10.5, 29.0], "elements": "Si O O O O Si O Si O O O O O O O O Si O O O O Si Si O Si Si Si Si O O O O O O O O O Si O O O Si Si O O O Si O Si Si Si Si O O Si O O O O O O O Si Si O O Si Si O Si O O O O O O O Hf O O O O O O Hf Hf Hf Hf Hf Hf Hf O O Hf Hf Hf Hf Hf Hf Hf Hf Hf Hf O O O O O Hf O O O Hf O O Hf O O O O O O O O O O O O O Hf O O Hf O O O O O Hf O O O O O O O Ga O O O O O Ga Ga O Ga Y O Ga Ga Y O O O", "tags": "00000110011001011111111110001000100000011011111001110100100101001111111022111212111212111222212111111221221221112122111222122212221122221112211211111111111111111111", "positions_angstrom": [[9.438, 1.567, 7.487], [3.667, 6.087, 7.646], [10.252, 8.343, 5.866], [7.912, 2.169, 7.639], [0.241, 3.894, 8.768], [0.83, 7.827, 12.136], [8.912, 6.226, 13.112], [0.986, 3.529, 7.394], [6.335, 0.138, 7.401], [0.653, 5.312, 15.228], [5.688, 1.891, 11.894], [3.45, 8.221, 9.169], [4.907, 9.695, 5.509], [1.576, 2.309, 10.52], [9.073, 8.654, 8.365], [10.374, 2.817, 12.442], [1.789, 6.259, 14.617], [6.983, 10.344, 10.84], [0.758, 4.879, 10.94], [3.996, 10.33, 11.786], [2.218, 8.462, 11.622], [6.18, 7.062, 10.894], [4.885, 0.77, 12.763], [1.348, 6.593, 13.078], [10.026, 4.91, 9.86], [6.342, 1.71, 7.756], [2.511, 9.424, 8.579], [1.383, 8.343, 6.07], [10.356, 8.515, 13.348], [2.467, 2.821, 7.517], [5.47, 8.047, 7.45], [5.261, 2.635, 6.94], [6.603, 5.85, 11.864], [9.355, 0.16, 6.706], [1.267, 4.969, 6.72], [10.402, 2.577, 6.631], [9.43, 6.233, 9.106], [3.481, 10.419, 5.921], [10.253, 1.352, 8.881], [1.796, 10.327, 9.663], [5.457, 6.505, 9.554], [2.72, 5.62, 6.4], [9.042, 7.6, 13.929], [8.76, 4.667, 10.884], [6.041, 1.884, 9.337], [5.049, 7.957, 11.652], [1.163, 3.443, 11.611], [7.583, 8.795, 6.121], [6.082, 9.27, 6.586], [6.743, 1.45, 10.718], [3.731, 8.782, 12.214], [9.093, 7.698, 9.699], [2.229, 6.995, 5.636], [10.351, 0.496, 11.294], [9.071, 9.065, 6.777], [2.196, 9.582, 5.351], [1.884, 2.686, 15.38], [1.453, 8.596, 7.676], [3.56, 4.339, 5.733], [7.635, 7.751, 10.462], [3.37, 10.364, 7.561], [10.284, 7.864, 10.859], [4.518, 7.212, 8.458], [3.714, 2.834, 6.42], [7.682, 3.882, 13.187], [1.999, 7.549, 15.672], [9.365, 1.582, 12.043], [8.007, 5.125, 12.256], [3.89, 3.014, 17.601], [0.772, 0.985, 10.06], [2.433, 3.696, 12.528], [3.457, 1.497, 5.49], [0.355, 9.661, 21.315], [3.859, 1.887, 21.523], [7.771, 8.562, 13.693], [8.683, 0.708, 13.209], [4.117, 0.513, 17.611], [7.358, 0.415, 22.904], [5.526, 3.244, 19.699], [7.354, 9.66, 21.316], [2.156, 3.206, 19.72], [2.147, 5.741, 19.481], [0.121, 5.986, 18.014], [5.606, 6.822, 23.334], [7.241, 4.476, 19.19], [3.857, 0.413, 22.902], [5.579, 1.857, 18.161], [7.422, 9.904, 19.216], [2.006, 7.098, 18.015], [2.106, 8.252, 21.799], [9.107, 3.005, 21.819], [9.105, 4.379, 23.288], [2.108, 1.565, 23.339], [9.17, 7.379, 17.679], [5.606, 8.252, 21.799], [0.265, 9.88, 19.273], [2.398, 1.632, 17.218], [3.329, 3.277, 14.169], [5.778, 7.368, 17.718], [3.764, 4.513, 19.111], [3.888, 9.732, 19.19], [7.356, 5.671, 22.914], [3.856, 5.672, 22.913], [5.432, 5.697, 18.988], [9.106, 6.82, 23.334], [5.605, 9.626, 23.266], [5.254, 8.884, 16.106], [2.104, 4.379, 23.288], [5.607, 3.003, 21.82], [5.658, 8.514, 19.586], [7.187, 3.14, 17.718], [0.707, 3.064, 17.563], [0.356, 5.671, 22.912], [3.757, 8.164, 17.883], [3.854, 4.411, 21.334], [0.357, 0.415, 22.902], [9.129, 8.367, 19.57], [5.193, 3.841, 14.952], [7.461, 8.594, 17.517], [0.355, 4.413, 21.332], [5.606, 4.38, 23.288], [7.357, 4.413, 21.333], [0.409, 8.642, 17.593], [0.356, 1.89, 21.524], [9.109, 9.624, 23.267], [2.105, 6.821, 23.332], [9.144, 0.463, 19.306], [3.856, 7.135, 21.517], [0.355, 7.134, 21.516], [9.106, 8.25, 21.799], [9.121, 3.704, 19.656], [5.619, 0.51, 19.64], [2.108, 3.004, 21.819], [9.107, 1.564, 23.341], [7.356, 7.134, 21.516], [7.358, 1.889, 21.525], [8.979, 3.294, 15.681], [6.862, 1.69, 15.429], [0.503, 4.308, 19.187], [5.609, 1.564, 23.341], [2.107, 9.626, 23.267], [2.048, 8.511, 19.67], [7.803, 6.114, 18.25], [3.852, 9.66, 21.314], [5.967, -0.157, 13.539], [3.343, 5.588, 17.292], [7.482, 9.95, 12.526], [1.848, 0.503, 18.795], [7.098, 0.591, 17.596], [2.27, -0.093, 15.928], [9.382, 0.35, 16.192], [3.957, 1.474, 13.852], [7.031, 3.328, 14.733], [8.341, 1.84, 16.68], [8.217, 2.093, 10.99], [0.259, 3.67, 15.837], [0.342, 9.526, 15.496], [9.305, 7.645, 15.54], [4.53, 5.351, 15.849], [3.534, 9.046, 15.552], [7.002, 9.969, 15.555], [3.567, 8.62, 13.789], [6.018, 6.249, 16.133], [3.209, 5.442, 14.528]]}, "run_times": ["melt and quench of 2 cells with the learned potential PET-MAD, 64 runs (164 atoms): 2,656 to 9,174 s each on 4 vCPUs (AMD EPYC, Intel Xeon).", "r²SCAN relaxation, 128 runs (164 atoms): 116 to 869 s each on 16 vCPUs (AMD EPYC, Intel Xeon).", "HSE06 single point, 4 runs (164 atoms): 796 to 1,583 s each on 16 vCPUs (Intel Xeon)."]}